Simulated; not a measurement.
{"material": "amorphous SiO₂/largely crystalline HfO₂ with an oxide layer of 75% Po and 25% Lu", "family": "dipole layers between amorphous silica and largely crystalline hafnia", "design": {"dopant": "Lu", "codopant": "Po", "share": 75}, "added_cations_1e14_per_cm2": {"Lu": 1.81, "Po": 5.44}, "method": "Learned potentials made this structure. NEP89 quenched the two films, and PET-MAD relaxed them, and then, with every mass set to 25 u, melted the middle of the stack at 5000 K, held it at 3200 K for 4.5 ps, cooled it to 1400 K in 9 ps and then to 100 K, and relaxed it. r²SCAN at 500 eV (PAW, Γ point, dipole correction) then relaxed it for up to 12 steps, towards 0.12 eV/Å. Atoms tagged 0 stayed where the potentials put them, and those tagged 2 moved as one body. The undoped stacks' and crystalline oxides' values were calculated beforehand in the DFT code, with the same PAW files. A threshold shift is the vacuum step of a blank, which is the same stack with a layer of HfO₂, less this stack's.", "check_against_measurements": "This method missed its check: for six elements, differences between mean shifts were 0.32 V off, where 0.25 was allowed and predicting no change gives 0.44. That supports a large change's direction, and not its size. The other quantities are unchecked. No measured shift was compared for Lu. No measured shift was compared for Po.", "limits": "There is no silicon channel, gate metal or fixed charge, and the layer was put at the interface by hand. The potentials have no explicit long-range electrostatics. PET-MAD's energies favour large dipoles more than r²SCAN's do, so it probably exaggerates differences between layers. The slab's free faces can set its gap. The melt's height is fixed by an assumed volume for each oxide, which the added thickness mostly repeats.", "note": "This is one small glass. Its step scatters from glass to glass by 0.6 to 1.2 V, depending on the layer, so only the mean of many is a prediction. A state's shares are as the DFT code divides it among the atoms, and another division would give other shares.", "zero_of_the_shifts": "The blank only adds HfO₂ to HfO₂, which should shift nothing, yet its vacuum step lies 0.26 ± 0.05 V from that of the stack with no layer, for an unknown cause. So the zero of these shifts is unsure by about that much, and those from the blank were mostly more negative than the measured ones.", "threshold_shift_of_all_cells_V": {"mean": -0.796, "standard_error": 0.071, "cells": 125, "mean_from_the_stack_with_no_layer": -0.527}, "r2SCAN": {"vacuum_step_hafnia_less_silica_eV": -0.677, "slab_gap_eV": 3.138, "highest_filled_state_shares": {"O": 0.85, "Si": 0.0, "Hf": 0.05, "Po": 0.09, "Lu": 0.0}, "lowest_empty_state_shares": {"O": 0.47, "Si": 0.01, "Hf": 0.01, "Po": 0.5, "Lu": 0.01}, "threshold_shift_V": -0.848, "largest_force_left_eV_per_angstrom": 0.341, "dopants": {"Lu": {"effective_coordination_number": 5.52, "oxygen_bond_angstrom": 2.239, "share_of_its_oxygens_on_Si": 0.18, "share_of_its_oxygens_on_Hf": 0.82}, "Po": {"effective_coordination_number": 3.96, "oxygen_bond_angstrom": 2.093, "share_of_its_oxygens_on_Si": 0.35, "share_of_its_oxygens_on_Hf": 0.52}}, "Si_O_Si_bridges": 42, "oxygens_on_one_Si": 12, "O_O_bonds": 0}, "structure_from_the_learned_potentials": {"cell_angstrom": [10.5, 10.5, 30.0], "elements": "O Si Si O O O Si O O O O Si O Si Si O Si Si O O O Si Si O O O O O O O O O Si O O O Si Si O O O Si O O O O Si O Si O Si O O O O Si O O Si Si O O Si Si O O Si O Si O O O Hf O O Hf O O Hf O O O Hf Hf Hf O O Hf O O Hf O O Hf O O O Hf O O O O O O Hf Hf O O O O O O O O O O O Hf Hf O O O O O O Hf Hf O O Hf O O Hf Hf Hf O O O O Hf O Hf Hf Hf O Po O O Lu O Po O O O O Po O Po O Lu O O O O Po Po O", "tags": "11011110011110101111101110110111100101000000001100000110011111001001000012212211222112212211122211111112211121121222122111212212221122222111122111111111111111111111111", "positions_angstrom": [[1.693, 2.663, 9.681], [1.757, 8.0, 9.572], [0.545, 3.571, 9.052], [0.95, 2.409, 12.142], [10.141, 4.281, 10.227], [8.761, 2.648, 11.677], [4.997, 2.733, 11.848], [4.433, 6.752, 5.465], [5.133, 9.379, 5.961], [8.998, 2.935, 18.547], [4.867, 5.482, 9.714], [8.645, 4.076, 10.893], [8.593, 9.066, 10.604], [8.955, 9.348, 7.101], [5.011, 3.044, 16.334], [5.259, 4.156, 5.521], [9.438, 7.718, 10.948], [8.833, 0.712, 14.617], [1.201, 8.12, 14.495], [5.396, 2.171, 10.335], [4.34, 3.458, 17.778], [8.358, 6.497, 8.355], [3.584, 9.937, 11.198], [2.211, 10.199, 16.123], [5.876, 3.987, 12.386], [4.256, 7.725, 7.902], [8.827, 6.609, 9.906], [8.259, 5.073, 12.103], [6.817, 6.023, 8.279], [3.436, 3.223, 11.696], [5.502, 9.341, 14.873], [9.85, 0.849, 13.348], [5.839, 0.747, 9.631], [9.848, 2.943, 8.077], [9.446, 10.3, 8.315], [3.858, 9.521, 12.717], [4.066, 5.213, 5.899], [2.227, 2.286, 11.154], [5.896, 3.523, 7.931], [5.955, 1.586, 6.006], [10.474, 4.151, 5.788], [6.244, 3.152, 6.385], [1.408, 8.662, 8.138], [2.59, 8.597, 5.898], [10.284, 9.016, 6.176], [8.441, 7.936, 7.675], [7.081, 4.749, 13.185], [10.043, 0.714, 10.668], [6.064, 0.06, 6.619], [7.864, 3.404, 6.199], [1.165, 8.214, 6.605], [2.559, 4.74, 5.451], [1.379, 4.453, 7.954], [7.448, 0.704, 9.783], [2.721, 0.775, 11.051], [1.242, 4.994, 6.403], [0.971, 6.608, 6.434], [2.445, 6.535, 9.407], [10.009, 1.671, 11.98], [8.888, 10.461, 9.825], [5.096, 10.138, 10.563], [7.374, 4.12, 9.887], [9.262, 3.897, 6.863], [3.867, 6.323, 8.692], [2.88, 8.836, 10.314], [5.434, 0.229, 8.119], [4.122, 8.143, 6.304], [0.484, 7.897, 10.524], [6.134, 4.733, 8.992], [9.126, 5.378, 7.505], [7.634, 10.082, 6.462], [3.843, 5.244, 7.498], [8.912, 9.329, 17.322], [5.541, 7.607, 22.732], [5.54, 10.33, 22.539], [1.904, 8.272, 16.373], [9.041, 7.607, 22.731], [7.293, 5.121, 24.493], [1.994, 4.88, 20.4], [7.353, 0.545, 20.573], [9.043, 10.33, 22.539], [0.29, 2.68, 24.543], [9.041, 3.828, 24.12], [0.277, 7.427, 19.24], [7.193, 1.833, 18.412], [3.79, 5.121, 24.494], [9.039, 2.356, 22.731], [3.782, 7.584, 19.281], [3.79, 7.929, 24.546], [7.29, 2.679, 24.549], [0.439, 2.156, 18.935], [0.367, 8.907, 20.729], [6.625, 3.466, 19.665], [9.042, 9.077, 24.122], [0.291, 7.929, 24.545], [0.292, 10.372, 24.496], [2.143, 0.938, 18.964], [3.638, 2.319, 19.283], [2.003, 3.501, 18.87], [7.153, 6.106, 20.886], [0.24, 3.638, 20.466], [3.751, 6.304, 20.914], [0.44, 6.248, 20.906], [0.29, 5.122, 24.494], [2.042, 3.827, 24.12], [9.244, 10.105, 20.409], [5.285, 1.112, 18.882], [9.443, 6.324, 15.0], [7.291, 10.37, 24.496], [3.806, 7.698, 17.018], [1.893, 6.084, 15.839], [9.043, 5.081, 22.536], [3.788, 1.007, 20.939], [2.042, 10.33, 22.539], [5.542, 5.081, 22.538], [5.542, 2.356, 22.733], [4.97, 5.973, 18.665], [5.542, 3.828, 24.12], [7.29, 6.492, 23.02], [3.822, 3.772, 20.631], [9.585, 5.801, 18.631], [3.737, 9.008, 20.781], [2.042, 2.355, 22.731], [6.698, 6.198, 13.846], [3.791, 2.68, 24.546], [3.791, 1.241, 23.022], [5.527, 5.024, 20.349], [7.292, 7.929, 24.548], [2.04, 5.081, 22.537], [2.041, 9.077, 24.121], [0.285, 0.998, 20.815], [7.227, 10.459, 17.496], [0.29, 6.491, 23.019], [5.542, 9.077, 24.122], [0.29, 1.241, 23.021], [2.041, 7.607, 22.729], [3.791, 10.371, 24.497], [5.016, 1.527, 12.926], [7.332, 0.808, 14.114], [2.034, 10.061, 20.437], [1.04, 2.273, 16.868], [7.29, 1.241, 23.022], [3.79, 6.492, 23.02], [5.391, 10.245, 20.388], [2.12, 6.184, 18.81], [2.106, 1.535, 15.381], [0.196, 4.066, 14.624], [8.887, 8.496, 19.221], [5.739, 8.957, 16.89], [6.545, 2.648, 16.711], [5.89, 10.15, 13.121], [7.568, 7.924, 16.442], [9.16, 1.856, 15.719], [9.427, 7.42, 12.525], [5.482, 8.776, 19.026], [0.848, 6.165, 14.081], [9.652, 0.411, 18.55], [8.875, 4.608, 20.085], [4.119, 1.715, 15.891], [3.589, 5.411, 17.037], [9.23, 9.809, 15.331], [7.69, 3.775, 14.324], [2.053, 8.684, 18.839], [4.678, 4.362, 15.497], [9.085, 3.897, 15.803], [8.067, 7.691, 14.338], [0.106, 8.118, 17.232]]}, "structure_after_r2SCAN": {"cell_angstrom": [10.5, 10.5, 30.0], "elements": "O Si Si O O O Si O O O O Si O Si Si O Si Si O O O Si Si O O O O O O O O O Si O O O Si Si O O O Si O O O O Si O Si O Si O O O O Si O O Si Si O O Si Si O O Si O Si O O O Hf O O Hf O O Hf O O O Hf Hf Hf O O Hf O O Hf O O Hf O O O Hf O O O O O O Hf Hf O O O O O O O O O O O Hf Hf O O O O O O Hf Hf O O Hf O O Hf Hf Hf O O O O Hf O Hf Hf Hf O Po O O Lu O Po O O O O Po O Po O Lu O O O O Po Po O", "tags": "11011110011110101111101110110111100101000000001100000110011111001001000012212211222112212211122211111112211121121222122111212212221122222111122111111111111111111111111", "positions_angstrom": [[1.666, 2.656, 9.722], [1.74, 7.991, 9.58], [0.545, 3.571, 9.052], [0.897, 2.289, 12.2], [10.126, 4.244, 10.242], [8.74, 2.558, 11.658], [4.955, 2.665, 11.847], [4.433, 6.752, 5.465], [5.133, 9.379, 5.961], [9.05, 2.519, 18.418], [4.867, 5.487, 9.713], [8.632, 4.01, 10.906], [8.524, 9.02, 10.557], [8.955, 9.348, 7.101], [5.125, 2.486, 16.287], [5.259, 4.156, 5.521], [9.4, 7.692, 10.941], [8.81, 0.499, 14.707], [1.211, 7.779, 14.649], [5.326, 2.128, 10.316], [4.264, 2.725, 17.658], [8.358, 6.497, 8.355], [3.57, 9.91, 11.227], [3.019, 9.428, 16.262], [5.851, 3.917, 12.32], [4.256, 7.725, 7.902], [8.821, 6.567, 9.899], [8.272, 4.95, 12.169], [6.817, 6.023, 8.279], [3.383, 3.138, 11.756], [5.719, 8.871, 14.627], [9.725, 0.68, 13.352], [5.813, 0.717, 9.635], [9.848, 2.943, 8.077], [9.446, 10.3, 8.315], [3.876, 9.557, 12.762], [4.066, 5.213, 5.899], [2.168, 2.227, 11.193], [5.896, 3.523, 7.931], [5.955, 1.586, 6.006], [10.474, 4.151, 5.788], [6.244, 3.152, 6.385], [1.408, 8.662, 8.138], [2.59, 8.597, 5.898], [10.284, 9.016, 6.176], [8.441, 7.936, 7.675], [7.048, 4.582, 13.206], [10.017, 0.628, 10.689], [6.064, 0.06, 6.619], [7.864, 3.404, 6.199], [1.165, 8.214, 6.605], [2.559, 4.74, 5.451], [1.379, 4.453, 7.954], [7.422, 0.685, 9.797], [2.675, 0.722, 11.054], [1.242, 4.994, 6.403], [0.971, 6.608, 6.434], [2.434, 6.53, 9.392], [9.95, 1.554, 12.026], [8.856, 10.42, 9.819], [5.068, 10.097, 10.554], [7.358, 4.105, 9.901], [9.262, 3.897, 6.863], [3.867, 6.323, 8.692], [2.863, 8.777, 10.385], [5.434, 0.229, 8.119], [4.122, 8.143, 6.304], [0.438, 7.91, 10.488], [6.134, 4.733, 8.992], [9.126, 5.378, 7.505], [7.634, 10.082, 6.462], [3.843, 5.244, 7.498], [8.743, 8.826, 17.298], [5.476, 6.926, 22.713], [5.474, 9.649, 22.52], [1.941, 7.687, 16.508], [8.975, 6.925, 22.712], [7.227, 4.439, 24.474], [1.965, 4.251, 20.351], [7.295, -0.049, 20.614], [8.978, 9.649, 22.52], [0.225, 1.999, 24.524], [8.975, 3.146, 24.101], [0.192, 6.861, 19.169], [7.31, 1.265, 18.451], [3.724, 4.44, 24.475], [8.973, 1.675, 22.712], [3.797, 6.954, 19.255], [3.724, 7.248, 24.527], [7.225, 1.998, 24.53], [0.391, 1.602, 18.871], [0.316, 8.281, 20.668], [6.684, 2.863, 19.705], [8.977, 8.396, 24.103], [0.226, 7.248, 24.526], [0.226, 9.69, 24.477], [2.062, 0.337, 18.986], [3.59, 1.671, 19.229], [1.974, 2.941, 18.722], [7.137, 5.454, 20.852], [0.25, 2.989, 20.416], [3.688, 5.647, 20.892], [0.259, 5.562, 20.84], [0.224, 4.44, 24.475], [1.976, 3.146, 24.101], [9.175, 9.521, 20.422], [5.304, 0.571, 18.913], [9.28, 6.134, 15.023], [7.225, 9.688, 24.477], [3.83, 7.013, 17.047], [1.853, 5.636, 15.887], [8.977, 4.399, 22.517], [3.722, 0.349, 20.899], [1.976, 9.648, 22.52], [5.476, 4.4, 22.519], [5.476, 1.675, 22.714], [4.899, 5.253, 18.686], [5.476, 3.146, 24.102], [7.225, 5.811, 23.001], [3.762, 3.109, 20.572], [9.485, 5.31, 18.556], [3.714, 8.355, 20.765], [1.976, 1.674, 22.712], [6.607, 6.014, 13.843], [3.725, 1.999, 24.528], [3.725, 0.559, 23.003], [5.507, 4.349, 20.359], [7.226, 7.247, 24.529], [1.974, 4.399, 22.518], [1.976, 8.395, 24.102], [0.218, 0.362, 20.772], [7.079, 10.004, 17.394], [0.224, 5.81, 23.0], [5.476, 8.396, 24.103], [0.224, 0.56, 23.002], [1.975, 6.926, 22.71], [3.725, 9.69, 24.478], [5.08, 1.474, 12.923], [7.274, 0.613, 14.258], [2.006, 9.42, 20.425], [1.282, 1.333, 16.714], [7.224, 0.56, 23.003], [3.725, 5.811, 23.001], [5.348, 9.64, 20.36], [2.029, 5.618, 18.816], [2.463, 0.61, 15.348], [0.018, 3.864, 14.936], [8.781, 7.986, 19.183], [5.445, 8.668, 16.758], [6.664, 2.269, 16.789], [5.936, 10.094, 13.074], [7.379, 7.575, 16.371], [9.158, 1.637, 15.8], [9.33, 7.377, 12.491], [5.401, 8.248, 18.918], [0.677, 5.818, 14.23], [9.354, -0.006, 18.576], [8.917, 4.132, 20.126], [4.472, 1.07, 15.696], [3.526, 4.746, 17.027], [9.188, 9.57, 15.391], [7.605, 3.563, 14.322], [2.066, 8.093, 18.782], [4.721, 3.81, 15.492], [8.817, 3.633, 15.957], [7.924, 7.514, 14.311], [0.051, 7.736, 17.254]]}, "run_times": ["melt and quench of 2 cells with the learned potential PET-MAD, 64 runs (167 atoms): 2,198 to 5,566 s each on 4 vCPUs (AMD EPYC, Intel Xeon).", "r²SCAN relaxation, 126 runs (167 atoms): 464 to 2,508 s each on 16 vCPUs (AMD EPYC, Intel Xeon).", "HSE06 single point, 4 runs (167 atoms): 649 to 1,400 s each on 16 vCPUs (AMD EPYC, Intel Xeon)."]}